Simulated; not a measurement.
{"formula": "SrAl3", "space_group": "Pmmn", "property": "plasma frequency and Fermi velocity", "method": {"name": "r²SCAN", "program": "The DFT code and BoltzTraP2 26.3.1", "known_error": "In our tests on 28 metals, its plasma frequencies missed the measured ones by 13% in the median and were mostly too high, most of all in the magnets Fe and FeSn, at 1.7 and 2.6 times the measured."}, "notes": ["BoltzTraP2 interpolated the bands from 3405 irreducible k-points. The sums over the Fermi surface are at 300 K, without spin–orbit coupling. The plasma frequency is Drude's, unscreened. All electrons are taken to have one mean free path λ, which isn't calculated. Correlations that make electrons heavier are left out."], "values": {"plasma_frequency_eV": 4.62, "rms_fermi_velocity_1e5_m_per_s": 7.54, "resistivity_times_mean_free_path_1e-16_ohm_m2": 18.7, "lowest_plasma_frequency_eV": 1.94, "highest_plasma_frequency_eV": 5.78, "resistivity_times_mean_free_path_along_best_axis_1e-16_ohm_m2": 13.3, "resistivity_times_mean_free_path_along_worst_axis_1e-16_ohm_m2": 75.2}, "structure": {"origin_choice": 2, "cell": {"a": 4.451, "b": 5.999, "c": 6.994}, "sites": [["Sr", "2a", 0.25, 0.25, 0.0838], ["Al", "2b", 0.25, 0.75, 0.2921], ["Al", "4e", 0.25, 0.5074, 0.6225]], "relaxed_in": "r²SCAN", "starting_structure": "a calculated one from the Alexandria database"}, "ground_state": {"method": "r²SCAN", "program": "dft", "energy_above_hull_meV_per_atom": 68, "magnetic_order": "none"}, "notes_on_the_results": {"notes": ["The plasma frequency is 5.78 eV along b, 5.18 along a and 1.94 along c, with a root mean square of 4.62. On their own k-mesh, these sums have 0.34 states per eV and atom at the Fermi level.", "The resistivity times λ is 13.3 × 10⁻¹⁶ Ω m² along b, 13.9 along a and 75.2 along c, with a harmonic mean of 18.7.", "The remaining notes are on the crystal's structure and ground state.", "Another structure of this formula, one from Alexandria in space group P6_3/mmc, lies 23 meV per atom below the crystal."]}, "run_times": {"this_property": ["r²SCAN single point with band energies (8 atoms, 240 k-points, bands at 81 k-points): 13 s on 4 vCPUs (Intel Xeon).", "r²SCAN single point with band energies, 9 runs (8 atoms, 240 k-points): from 4 s (bands at 320 k-points) to 21 s (bands at 1,702 k-points) on 16 vCPUs, summing to 92 s.", "BoltzTraP2, band interpolation and Boltzmann transport, 4 runs (8 atoms): from 7 s (3 bands, 81 irreducible k-points) to 18 s (4 bands, 1,307 irreducible k-points) on 4 vCPUs (AMD EPYC), summing to 43 s.", "BoltzTraP2, band interpolation and Boltzmann transport (8 atoms, 4 bands, 3,405 irreducible k-points): 34 s on 32 vCPUs (AMD EPYC).", "Together these used 46 vCPU-minutes."]}}